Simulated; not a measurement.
{"series": "Loss of an alkene from NHtBu in Sn(NHtBu)Z3, in the gas", "what_changes": "the ligand Z, which stays", "about": "These values are gathered from the members' own records, and the series may have further members that aren't given here. A pair of members is compared in the methods that have both. The methods disagree on it if two put it in opposite orders, each by more than any stated margin, and it's otherwise too close to tell if one is within that margin. Signs are counted likewise. A percentage is null where the mean size is within the margin. Agreement between methods doesn't show that they're right.", "quantities": [{"quantity": "the reaction's enthalpy at 298 K, in kJ/mol", "methods_and_checks": ["Single points, in Gaussian bases, on PBE0-D3(BJ) structures, with shared vibrational and spin–orbit terms. CCSD(T) is in a triple-zeta basis, with MP2's correction to quadruple zeta. A member may never have been made. The check that follows covers only the members that are marked as within it. On 16 measured enthalpies of reductive elimination (of H2, CH4, SiH4 or a halogen, mostly from groups 13 and 14), ωB97M-V is off by a mean of 11 kJ/mol (3.7%), and passes the marks that were set beforehand."], "members": [{"member": "SnH3(NHtBu) (Z = H)", "ωB97M-V": 62.5, "PBE0-D3(BJ)": 67.7, "r²SCAN-D4": 60.8, "ωB97M(2)": 65.7, "CCSD(T)": 63.5}, {"member": "SnMe3(NHtBu) (Z = Me)", "ωB97M-V": 64.3, "PBE0-D3(BJ)": 68.8, "r²SCAN-D4": 61.9, "ωB97M(2)": 67.0, "CCSD(T)": 65.0}, {"member": "SnCl3(NHtBu) (Z = Cl)", "ωB97M-V": 72.2, "PBE0-D3(BJ)": 77.8, "r²SCAN-D4": 70.5, "ωB97M(2)": 75.8, "CCSD(T)": 73.3}, {"member": "Sn(NHtBu)4 (Z = NHtBu, tert-butylamido)", "ωB97M-V": 65.3, "PBE0-D3(BJ)": 69.0, "r²SCAN-D4": 60.2, "ωB97M(2)": 66.7}], "agreement": {"margin": 4.0, "all methods": {"on_each_member's_sign": {"agree": 4, "disagree": 0}, "on_each_pair's_order": {"agree": 3, "disagree": 0, "too_close_to_tell": 3}}, "PBE0-D3(BJ) against ωB97M-V": {"on_each_member's_sign": {"agree": 4, "disagree": 0}, "on_each_pair's_order": {"agree": 3, "disagree": 0, "too_close_to_tell": 3}, "mean_difference": 4.75, "mean_absolute_difference_as_percent_of_the_mean_size": 7.2, "mean_absolute_difference_in_changes_between_members_as_percent_of_their_mean_size": 21.3}, "r²SCAN-D4 against ωB97M-V": {"on_each_member's_sign": {"agree": 4, "disagree": 0}, "on_each_pair's_order": {"agree": 3, "disagree": 0, "too_close_to_tell": 3}, "mean_difference": -2.72, "mean_absolute_difference_as_percent_of_the_mean_size": 4.1, "mean_absolute_difference_in_changes_between_members_as_percent_of_their_mean_size": 36.2}, "ωB97M(2) against ωB97M-V": {"on_each_member's_sign": {"agree": 4, "disagree": 0}, "on_each_pair's_order": {"agree": 3, "disagree": 0, "too_close_to_tell": 3}, "mean_difference": 2.73, "mean_absolute_difference_as_percent_of_the_mean_size": 4.1, "mean_absolute_difference_in_changes_between_members_as_percent_of_their_mean_size": 23.6}, "CCSD(T) against ωB97M-V": {"on_each_member's_sign": {"agree": 3, "disagree": 0}, "on_each_pair's_order": {"agree": 2, "disagree": 0, "too_close_to_tell": 1}, "mean_difference": 0.933, "mean_absolute_difference_as_percent_of_the_mean_size": 1.4, "mean_absolute_difference_in_changes_between_members_as_percent_of_their_mean_size": 4.1}}}, {"quantity": "the saddle point's enthalpy over the separate reactants at 298 K, in kJ/mol", "methods_and_checks": ["Single points, in Gaussian bases, on PBE0-D3(BJ) structures, with shared vibrational and spin–orbit terms. CCSD(T) is in a triple-zeta basis, with MP2's correction to quadruple zeta. A member may never have been made. The check that follows covers only the members that are marked as within it. A check on 9 measured activation energies (of β-hydride elimination from alkyls of B, Al and Ga, and of the decay of SiH4, Si2H6 and GeH4) missed its marks, as only 5 gave a saddle in PBE0. With ωB97M-V added for such saddles, 9 of the same cases give one, and ωB97M-V is off by a mean of 10 kJ/mol (6.3%), and most on Si2H6, whose saddle lies under its products. Its changes between like molecules are 83% off, and too few are clear for a verdict."], "members": [{"member": "SnH3(NHtBu) (Z = H)", "ωB97M-V": 273.6, "PBE0-D3(BJ)": 258.9, "r²SCAN-D4": 251.5, "ωB97M(2)": 275.6, "CCSD(T)": 272.9}, {"member": "SnMe3(NHtBu) (Z = Me)", "ωB97M-V": 265.1, "PBE0-D3(BJ)": 256.6, "r²SCAN-D4": 254.0, "ωB97M(2)": 268.7, "CCSD(T)": 267.4}, {"member": "SnCl3(NHtBu) (Z = Cl)", "ωB97M-V": 271.0, "PBE0-D3(BJ)": 256.3, "r²SCAN-D4": 235.9, "ωB97M(2)": 272.6, "CCSD(T)": 273.5}, {"member": "Sn(NHtBu)4 (Z = NHtBu, tert-butylamido)", "ωB97M-V": 266.0, "PBE0-D3(BJ)": 256.9, "r²SCAN-D4": 252.8, "ωB97M(2)": 268.4}], "agreement": {"margin": 4.0, "all methods": {"on_each_member's_sign": {"agree": 4, "disagree": 0}, "on_each_pair's_order": {"agree": 0, "disagree": 2, "too_close_to_tell": 4}}, "PBE0-D3(BJ) against ωB97M-V": {"on_each_member's_sign": {"agree": 4, "disagree": 0}, "on_each_pair's_order": {"agree": 0, "disagree": 0, "too_close_to_tell": 6}, "mean_difference": -11.8, "mean_absolute_difference_as_percent_of_the_mean_size": 4.4, "mean_absolute_difference_in_changes_between_members_as_percent_of_their_mean_size": 79.3}, "r²SCAN-D4 against ωB97M-V": {"on_each_member's_sign": {"agree": 4, "disagree": 0}, "on_each_pair's_order": {"agree": 0, "disagree": 2, "too_close_to_tell": 4}, "mean_difference": -20.4, "mean_absolute_difference_as_percent_of_the_mean_size": 7.6, "mean_absolute_difference_in_changes_between_members_as_percent_of_their_mean_size": 265.2}, "ωB97M(2) against ωB97M-V": {"on_each_member's_sign": {"agree": 4, "disagree": 0}, "on_each_pair's_order": {"agree": 3, "disagree": 0, "too_close_to_tell": 3}, "mean_difference": 2.4, "mean_absolute_difference_as_percent_of_the_mean_size": 0.9, "mean_absolute_difference_in_changes_between_members_as_percent_of_their_mean_size": 21.0}, "CCSD(T) against ωB97M-V": {"on_each_member's_sign": {"agree": 3, "disagree": 0}, "on_each_pair's_order": {"agree": 2, "disagree": 0, "too_close_to_tell": 1}, "mean_difference": 1.37, "mean_absolute_difference_as_percent_of_the_mean_size": 0.7, "mean_absolute_difference_in_changes_between_members_as_percent_of_their_mean_size": 37.6}}}]}